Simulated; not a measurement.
{"formula": "NbCoSn", "space_group": "F-43m", "property": "Raman spectrum", "method": {"name": "harmonic modes at Γ, from force constants, Born charges and Raman tensors by perturbation theory in r²SCAN, with Placzek's formula for a powder's areas at 532 nm and 300 K, off resonance", "program": "The DFT code, with our own scripts for the modes, their symmetries and their areas", "known_error": "In our tests on 40 insulators, half of 110 measured Raman lines were met within 1.4%, and nine in ten within 7%; the line of largest area was the one that is measured strongest in 8 of 10 crystals (whose spectra we took from memory), and no efficiency was set against a measured one."}, "notes": ["Strongest means of largest area. Widths aren't calculated, and a narrow line may stand taller.", "Stability away from Γ wasn't calculated.", "The values leave out spin–orbit coupling.", "The remaining notes are on the crystal's structure and ground state.", "In an intermetallic compound, boride, carbide or silicide of a transition metal, the gap in r²SCAN can be too wide as well as too narrow."], "caution": "Some of these results are doubtful; see the notes after them.", "structure": {"cell": {"a": 5.93}, "sites": [["Nb", "4a", 0, 0, 0], ["Co", "4c", 0.25, 0.25, 0.25], ["Sn", "4b", 0.5, 0.5, 0.5]], "relaxed_in": "r²SCAN", "starting_structure": "a calculated one from the Materials Project"}, "values": {"lines_allowed_by_symmetry": 2, "strongest_line_cm-1": 210, "strongest_line_percent_of_area": 70, "strongest_line_efficiency_1e-9_per_cm_per_sr": 12000, "total_efficiency_1e-9_per_cm_per_sr": 17000, "lines": [{"frequency_cm-1": 210, "symmetry": "T2", "area_percent_of_strongest": 100, "kinetic_energy_and_motion": "Nb 54%, Sn 46%"}, {"frequency_cm-1": 254, "symmetry": "T2", "area_percent_of_strongest": 43, "kinetic_energy_and_motion": "Co 78%"}], "optical_modes_by_where_symmetry_allows_them": {"Raman and infrared": "2T2"}, "mean_electronic_permittivity": 21.96}, "ground_state": {"method": "r²SCAN", "program": "dft", "energy_above_hull_meV_per_atom": 0, "magnetic_order": "none"}, "notes_on_the_results": {"notes": ["With a least direct gap of only 1.53 eV in r²SCAN, the Raman strengths are rough, and in our test a gap of 1.2 eV gave ZnO the wrong strongest line. They grow fast as a gap narrows, so any error in the gap shows in them, and a laser of 2.33 eV that is near the real gap, or above it, gives other strengths, by resonance.", "Polar modes are given at their transverse frequencies, with only the Raman area that is scattered within about 15 cm⁻¹ of those. Their longitudinal and oblique waves scatter at other frequencies, up to 316 cm⁻¹, and are left out of the lines, the total and the shares.", "The remaining notes are on the crystal's structure and ground state.", "Learned potentials relaxed some other structures of this formula and put them higher, and DFT didn't calculate them, so one may still be lower."]}, "run_times": {"this_property": ["r²SCAN DFPT Γ-point phonons, permittivity and Born charges with their ground state (3 atoms, 7×7×7 k-mesh, further k-points of its own for the field's response): 35 s on 4 vCPUs (Intel Xeon Platinum 8259CL).", "r²SCAN DFPT Raman tensors and χ⁽²⁾ with their ground state (3 atoms, 6×6×6 k-mesh, 10×10×10 k-mesh for the density and further k-points of its own for the field's response): 34 s on 16 vCPUs (AMD EPYC).", "Together these used 11 vCPU-minutes."]}}